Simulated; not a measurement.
{"formula": "CaRu2GeAs", "space_group": "I4mm", "property": "electric field gradients and quadrupole couplings", "method": {"name": "r²SCAN", "program": "dft", "known_error": "In our tests on 74 crystals, 83 quadrupole couplings of various elements lay typically 10% from the measured ones, and within 25% four times in five, though small ones can be far off."}, "notes": ["The gradients are for atoms at rest. Vzz is the tensor's principal value of largest size. A coupling is the size of eQVzz/h, for the isotope's tabulated quadrupole moment Q (Stone, IAEA, INDC(NDS)-0833, 2021)."], "caution": "Some of these results are doubtful; see the notes after them.", "structure": {"cell": {"a": 4.22, "c": 10.097}, "sites": [["Ca", "2a", 0, 0, 0], ["Ru", "4b", 0, 0.5, 0.2489], ["Ge", "2a", 0, 0, 0.3672], ["As", "2a", 0, 0, 0.6337]], "relaxed_in": "r²SCAN", "starting_structure": "a calculated one from the Open Quantum Materials Database"}, "values": {"sites": {"Ca": {"Vzz_1e21_V_per_m2": -2.89, "asymmetry": 0.0, "isotope": "43Ca", "quadrupole_coupling_size_MHz": 2.85, "highest_NQR_line_MHz": 0.611}, "Ru": {"Vzz_1e21_V_per_m2": 3.72, "asymmetry": 0.22, "isotope": "101Ru", "quadrupole_coupling_size_MHz": 41.4, "highest_NQR_line_MHz": 12.3}, "Ge": {"Vzz_1e21_V_per_m2": 10.2, "asymmetry": 0.0, "isotope": "73Ge", "quadrupole_coupling_size_MHz": 48.4, "highest_NQR_line_MHz": 8.06}, "As": {"Vzz_1e21_V_per_m2": 8.05, "asymmetry": 0.0, "Vzz_axis": "along c (towards a neighbouring Ge)", "isotope": "75As", "quadrupole_coupling_size_MHz": 60.5, "highest_NQR_line_MHz": 30.3}}}, "ground_state": {"method": "r²SCAN", "program": "dft", "energy_above_hull_meV_per_atom": 0, "magnetic_order": "none"}, "notes_on_the_results": {"notes": ["By Löwdin's projections, As's p orbital along the axis of Vzz holds 1.11 electrons, and the two across it 1.21 each on average. These counts move charge from anions to cations, so they compare only between sites with like neighbours, and to about 0.03 electron. In our tests an imbalance of under 0.2 electron followed the gradient poorly.", "At Ca, Ru and Ge, a coarser mesh of k-points may change the gradient by up to a quarter, or by 0.04 × 10²¹ V/m² where it is small."]}, "run_times": {"this_property": ["r²SCAN single point with electric field gradients, 2 runs (5 atoms): 25 s (2,025 k-points) and 43 s (4,608 k-points) on 4 vCPUs (AMD EPYC).", "r²SCAN single point (5 atoms, 972 k-points): 20 s on 4 vCPUs (AMD EPYC).", "Together these used 5.9 vCPU-minutes."]}}